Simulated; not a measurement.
{"formula": "ZrZn", "space_group": "Pm-3m", "property": "plasma frequency and Fermi velocity", "method": {"name": "r²SCAN", "program": "The DFT code and BoltzTraP2 26.3.1", "known_error": "In our tests on 28 metals, its plasma frequencies missed the measured ones by 13% in the median and were mostly too high, most of all in the magnets Fe and FeSn, at 1.7 and 2.6 times the measured."}, "caution": "Some of these results are doubtful; see the notes after them.", "values": {"plasma_frequency_eV": null, "rms_fermi_velocity_1e5_m_per_s": null, "resistivity_times_mean_free_path_1e-16_ohm_m2": null}, "structure": {"cell": {"a": 3.323}, "sites": [["Zr", "1a", 0, 0, 0], ["Zn", "1b", 0.5, 0.5, 0.5]], "relaxed_in": "r²SCAN", "starting_structure": "a measured one from the Crystallography Open Database"}, "ground_state": {"method": "r²SCAN", "program": "dft", "energy_above_hull_meV_per_atom": 0, "magnetic_order": "none"}, "notes_on_the_results": {"notes": ["BoltzTraP2 interpolated the bands from 1240 irreducible k-points. The sums over the Fermi surface are at 300 K, without spin–orbit coupling. The plasma frequency is Drude's, unscreened. All electrons are taken to have one mean free path λ, which isn't calculated. Correlations that make electrons heavier are left out. The figures below failed a check, so they are only a guide, and aren't given as values.", "The plasma frequency is 1.91 eV in all directions. The root-mean-square velocity is 4.13 × 10⁵ m/s.", "The resistivity times λ is 57.2 × 10⁻¹⁶ Ω m² in all directions.", "These figures aren't settled: between the two densest k-meshes that were used, the plasma frequency differs by 9%."]}, "run_times": {"this_property": ["r²SCAN single point with band energies, 7 runs (2 atoms, 1,372 k-points): from 2 s (bands at 85 k-points) to 8 s (bands at 489 k-points) on 4 vCPUs, summing to 29 s.", "BoltzTraP2, band interpolation and Boltzmann transport, 4 runs (2 atoms, 3 bands): from 3 s (85 irreducible k-points) to 18 s (1,240 irreducible k-points) on 4 vCPUs (Intel Xeon), summing to 30 s.", "Together these used 3.9 vCPU-minutes."]}}